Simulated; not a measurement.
{"formula": "Na3Ag2Br5", "space_group": "I4/mmm", "property": "Bader charges", "method": {"name": "r²SCAN+rVV10, with Bader's analysis of the density", "program": "our DFT code", "known_error": "In our tests on over 100 crystals, our DFT code's and VASP's mean charges of an element differed by 0.01 e in the median, and by about 0.3 e at most, in perchlorates, where our DFT code's match a calculation with all the electrons."}, "notes": ["Sites are numbered by element in the order of the structure's list, and are given only where an element's atoms differ by 0.05 e or more.", "A Bader charge is not an oxidation state: in a salt it's usually smaller, and in an alloy it also counts how the atoms share the space.", "Our own script averages the atoms' charges, and gives any maximum of the density on a bond between two like atoms of a non-metal or metalloid to those atoms.", "The remaining notes are on the crystal's structure and ground state.", "r²SCAN+rVV10 puts Cu's and Ag's filled d levels too high, so such a compound's gap is typically 1 to 2 eV too narrow, and can close."], "structure": {"cell": {"a": 4.114, "c": 29.094}, "sites": [["Na", "2a", 0, 0, 0], ["Na", "4e", 0, 0, 0.1992], ["Ag", "4e", 0, 0, 0.4009], ["Br", "2b", 0, 0, 0.5], ["Br", "4e", 0, 0, 0.0995], ["Br", "4e", 0, 0, 0.3013]], "relaxed_in": "r²SCAN+rVV10", "starting_structure": "a calculated one, made by putting other elements into a structure from the Materials Project or the Crystallography Open Database and relaxing it with the learned potential PET-OMat"}, "values": {"mean_charges_e": {"Na": 0.87, "Ag": 0.52, "Br": -0.73}, "charges_of_unlike_sites_e": {"Br1": -0.75, "Br2": -0.65, "Br3": -0.81}, "mean_basin_volumes_Å3": {"Na": 9.2, "Ag": 20.4, "Br": 35.5}}, "ground_state": {"method": "r²SCAN+rVV10", "program": "our DFT code", "energy_above_hull_meV_per_atom": 8, "magnetic_order": "none"}, "run_times": {"this_property": ["Our DFT code, r²SCAN+rVV10 single point with Bader charges (10 atoms, 243 k-points): 31 s on 4 vCPUs (Intel Xeon)."]}}